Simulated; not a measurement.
{"formula": "CoCrRuO6", "space_group": "P4_2nm", "property": "Bader charges", "method": {"name": "r²SCAN+U (U = 2.3 eV on Co and 1 eV on Cr), with Bader's analysis of the density", "program": "our DFT code", "known_error": "In our tests on over 100 crystals, our DFT code's and VASP's mean charges of an element differed by 0.01 e in the median, and by about 0.3 e at most, in perchlorates, where our DFT code's match a calculation with all the electrons."}, "notes": ["A Bader charge is not an oxidation state: in a salt it's usually smaller, and in an alloy it also counts how the atoms share the space.", "Our own script averages the atoms' charges, and gives any maximum of the density on a bond between two like atoms of a non-metal or metalloid to those atoms.", "Electrons between the atoms, as in an electride, count as an atom's unless the density has a maximum there.", "The remaining notes are on the crystal's structure and ground state.", "r²SCAN+U can choose the wrong magnetic order, or give one to a crystal that really has none."], "caution": "The crystal's structure or ground state is in some doubt; see the notes after the results.", "structure": {"cell": {"a": 4.403, "c": 8.853}, "sites": [["Co", "2a", 0, 0, 0], ["Cr", "2a", 0, 0, 0.3336], ["Ru", "2a", 0, 0, 0.6655], ["O", "4c", 0.1961, 0.1961, 0.8365], ["O", "4c", 0.1969, 0.1969, 0.1645], ["O", "4c", 0.199, 0.199, 0.4972]], "relaxed_in": "r²SCAN+U (U = 2.3 eV on Co and 1 eV on Cr)", "starting_structure": "a calculated one from the Alexandria database"}, "values": {"mean_charges_e": {"Co": 1.59, "Cr": 2.05, "Ru": 2.11, "O": -0.96}, "mean_basin_volumes_Å3": {"Co": 7.1, "Cr": 6.9, "Ru": 9.7, "O": 10.4}}, "ground_state": {"method": "r²SCAN+U", "program": "our DFT code", "energy_above_hull_meV_per_atom": 53, "magnetic_order": "ferromagnetic", "kind_of_order_is_decided_in_this_method": false}, "notes_on_the_results": {"notes": ["The remaining notes are on the crystal's structure and ground state.", "The magnetic order is undecided, since the lowest states are too close to rank with confidence.", "The crystal comes out as a metal with its U, which suits insulators: a U favours moments, and an order of charges or orbitals that would open a gap can be missed.", "The ground state leaves out spin–orbit coupling, which is strong on Ru, and can change or remove the moments, and with them the order and any gap."]}, "run_times": {"this_property": ["Our DFT code, r²SCAN+U single point with Bader charges (18 atoms, 512 k-points, spin-polarised): 52 s on 16 vCPUs (Intel Xeon)."]}}